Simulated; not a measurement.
{"formula": "ErPdBi", "space_group": "F-43m", "property": "the elastic constants, and the bulk, shear and Young's moduli", "method": {"name": "small strains, starting from the crystal as relaxed in r²SCAN+D4", "program": "our DFT code", "run_in": "r²SCAN+D4", "as_run": ["Our DFT code strained the relaxed crystal, in r²SCAN+D4."], "in_general": "The cell is strained slightly along each independent direction, its atoms are relaxed, and the elastic constants are read from the stresses, in the ground state's own method and magnetic order. The moduli are Hill's means for a dense polycrystal at 0 K. They say how a perfect crystal gives at first, and nothing of when it yields or breaks. Our DFT code, VASP or ABINIT gives the forces and stresses, and our own scripts fit the constants to them. Outside our DFT code they also relax the atoms, and they correct VASP's stress for its cutoff.", "caveats": ["Our PAW files hold the 4f electrons of Er in the core, as those of a trivalent ion, so its 4f moments and levels are left out unless a method treats that shell by name."]}, "notes": ["Our DFT code strained the relaxed crystal, in r²SCAN+D4."], "values": {"bulk_modulus_in_GPa": 93, "shear_modulus_in_GPa": 44, "Young's_modulus_in_GPa": 114}, "structure": {"cell": {"a": 6.615}, "sites": [["Er", "4a", 0, 0, 0], ["Pd", "4c", 0.25, 0.25, 0.25], ["Bi", "4b", 0.5, 0.5, 0.5]], "relaxed_in": "r²SCAN+D4", "starting_structure": "a calculated one from the Materials Project"}, "notes_on_the_results": {"notes": ["Elastic constants in GPa (atoms relaxed under strains of about 2%): C₁₁ = 146, C₁₂ = 65.8, C₄₄ = 46.6.", "A polycrystal, by Hill's mean: bulk modulus 92.6 GPa, shear modulus 43.9 GPa, Young's modulus 114 GPa, Poisson's ratio 0.30.", "A scan of these strained cells with the program dftd4 found no sharp step in D4."]}, "run_times": {"this_calculation": ["Our DFT code, r²SCAN+D4 relaxation in a fixed cell for the elastic constants, 2 runs (3 atoms, 16×16×16 k-mesh, 5 steps): 39 to 53 s each on 16 vCPUs (AMD EPYC).", "Our DFT code, r²SCAN+D4 relaxation in a fixed cell for the elastic constants (3 atoms, 16×16×16 k-mesh, 1 step): 15 s on 4 vCPUs (AMD EPYC).", "dftd4, D4 dispersion coefficients under strain (3 atoms): 2 s on 4 vCPUs (AMD EPYC).", "Together these used 26 vCPU-minutes."]}}